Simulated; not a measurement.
{"formula": "Cu3Al", "space_group": "Fm-3m", "property": "Seebeck coefficient against doping and temperature", "of": {"carriers": "holes"}, "method": {"name": "Boltzmann equation at a constant relaxation time, on r²SCAN's bands with spin–orbit coupling", "program": "The DFT code and BoltzTraP2 26.3.1", "known_error": "In our tests on six undoped semimetals at 300 K, it had the wrong sign in four, and missed the measured coefficients by 9 to 177 μV/K. In later tests with the DFT code on ScAs and WSi₂, whose bands overlap by over 1 eV, it had the right signs, and missed their small coefficients by up to 7 μV/K. Our only test on a doped crystal whose bands overlap by over 0.1 eV in r²SCAN was Cu₃SbSe₄, which is really a semiconductor, and there it missed measured coefficients by up to 340 μV/K."}, "notes": ["Each mass is that of one parabolic band with as many holes and the same conductivity or Seebeck coefficient. Those are of the holes alone, and count the undoped crystal's own among them. The Seebeck mass is null where no such band was found.", "While one sign of carrier conducts, the coefficient depends on how the relaxation time changes with energy, and not on its length. The second set of values has scattering in proportion to the density of states, which in doped crystals missed measurements by more, nearly always falling short, and sometimes had the wrong sign. Among undoped semimetals it had the measured sign in CoSi, NbP, NbAs, TaAs and ScAs, but on r²SCAN's bands not in Fe₂VAl.", "Doping only moves the Fermi level in the static crystal's bands, which is crude at 10²¹ per cm³. Phonon drag and polarons are left out, and whether the crystal can be so doped or so heated isn't calculated.", "The remaining notes are on the crystal's structure and ground state.", "A real form can lie above another if it is made at high pressure or temperature. DFT can also misrank two forms, as r²SCAN puts rutile above anatase, and hcp Co above bcc."], "caution": "Some of these results are doubtful; see the notes after them.", "structure": {"cell": {"a": 5.782}, "sites": [["Cu", "4a", 0, 0, 0], ["Cu", "8c", 0.25, 0.25, 0.25], ["Al", "4b", 0.5, 0.5, 0.5]], "relaxed_in": "r²SCAN", "starting_structure": "a calculated one from the Materials Project"}, "values": {"net_doping_per_cm3": [1e+18, 1e+19, 1e+20, 1e+21], "seebeck_coefficient_microvolt_per_K": {"300 K": [0, 0, 0, 0], "600 K": [0, 0, 0, 0], "900 K": [0, 0, 0, 0]}, "seebeck_coefficient_with_scattering_by_density_of_states_microvolt_per_K": {"300 K": [-2, -2, -2, -2], "600 K": [-5, -5, -5, -5], "900 K": [-7, -7, -7, -7]}, "conductivity_over_relaxation_time_1e18_per_ohm_m_s": {"300 K": [1700, 1700, 1700, 1700], "600 K": [1700, 1700, 1700, 1700], "900 K": [1700, 1700, 1700, 1700]}, "undoped_seebeck_coefficient_microvolt_per_K": {"300 K": 0, "600 K": 0, "900 K": 0}, "undoped_seebeck_coefficient_with_scattering_by_density_of_states_microvolt_per_K": {"300 K": -2, "600 K": -5, "900 K": -7}, "undoped_conductivity_over_relaxation_time_1e18_per_ohm_m_s": {"300 K": 1700, "600 K": 1700, "900 K": 1700}, "undoped_carriers_of_each_sign_per_cm3": {"300 K": 1.8e+22, "600 K": 1.8e+22, "900 K": 1.8e+22}, "fermi_level_below_the_valence_band_top_eV": {"300 K": [3.87, 3.87, 3.88, 3.92], "600 K": [3.87, 3.87, 3.88, 3.92], "900 K": [3.87, 3.87, 3.87, 3.92]}, "conductivity_mass_in_electron_masses": {"300 K": [0.51, 0.51, 0.51, 0.53], "600 K": [0.51, 0.51, 0.51, 0.53], "900 K": [0.51, 0.51, 0.52, 0.53]}, "seebeck_mass_in_electron_masses": {"300 K": [null, null, null, null], "600 K": [null, null, null, null], "900 K": [null, null, null, null]}, "overlap_of_these_bands_eV": 6.05}, "ground_state": {"method": "r²SCAN", "program": "dft", "energy_above_hull_meV_per_atom": 17, "magnetic_order": "none"}, "notes_on_the_results": {"notes": ["The undoped crystal's own electrons and holes change the coefficient by 10 μV/K or more up to 10²¹ per cm³ at 300 K, up to 10²¹ at 600 K and up to 10²¹ at 900 K, and the second set's often at heavier doping and lower temperature too. Those values hang on the overlap, and on giving electrons and holes the same relaxation time. r²SCAN can close a real gap.", "The bands have an overlap of 6.05 eV, against an overlap of 6.04 eV without spin–orbit coupling. A narrow gap or an overlap can change much with the method, and these results with it.", "Within 0.3 eV of their top, the valence bands have maxima at Γ (one valley) and at Γ (one valley, 0.10 eV lower).", "BoltzTraP2 interpolated the bands from 703 k-points that symmetry leaves distinct, and misses further points in and around the overlap by about 10 meV.", "If the real crystal has a gap, even HSE06 may leave it too narrow or closed, since the structure was relaxed without one, which can move the bonds that set it.", "The undoped values hang on the overlap, and the coefficient above all on the assumption that electrons and holes have the same relaxation time.", "No doping that was calculated gives the coefficient the carriers' own sign, so they have no power factor.", "The remaining notes are on the crystal's structure and ground state.", "The crystal lies 17 meV per atom above another structure of this formula, one from the Materials Project in space group Pmmn."]}, "run_times": {"this_property": ["r²SCAN+SOC single point with band energies (4 atoms, 1,024 k-points, bands at 35 k-points): 10 s on 4 vCPUs (AMD EPYC).", "r²SCAN+SOC single point with band energies, 3 runs (4 atoms, 1,024 k-points): from 7 s (bands at 256 k-points) to 9 s (bands at 180 k-points) on 16 vCPUs (AMD EPYC), summing to 23 s.", "BoltzTraP2, band interpolation and Boltzmann transport (4 atoms, 13 bands, 703 irreducible k-points): 52 s on 4 vCPUs (AMD EPYC).", "BoltzTraP2, band interpolation and search for valleys (4 atoms, 13 bands, 703 irreducible k-points): 44 s on 4 vCPUs (AMD EPYC).", "Together these used 13 vCPU-minutes."]}}